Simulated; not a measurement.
{"formula": "SrAu2Sn2", "space_group": "P4/nmm", "property": "surface energy and work function", "of": {"face": "(0 0 1)", "terminations": ["half a plane of Au, with Sr at 1.43 Å beneath it as cut", "half a plane of Au, with 2 Sn at 1.53 Å beneath it as cut"]}, "method": {"name": "r²SCAN on a slab", "program": "dft", "known_error": "In our r²SCAN tests, work functions were 0.2 eV too low on average and up to 0.7 (37 faces of 16 crystals), and five elements' mean surface energies within 21% of measurement; compounds' are untested."}, "notes": ["The surface stress is rough: in our test on one face of a metal, it went from 0.8 to 1.9 N/m with the mesh and the thickness.", "The cut leaves half of one plane on each side, and a face that ends in a whole plane can have very different values.", "The slab's two sides differ, so its energy and stress are their means, and any pair of numbers is in the order of the terminations.", "The slab is bare and stoichiometric. A learned potential (PET-OMat) chose its cut and starting positions, from which r²SCAN relaxed it, with its middle held. A reconstruction may have been missed, and no other thickness was tried.", "The values leave out spin–orbit coupling."], "structure": {"origin_choice": 2, "cell": {"a": 4.723, "c": 11.295}, "sites": [["Sr", "2c", 0.25, 0.25, 0.2379], ["Au", "2a", 0.75, 0.25, 0], ["Au", "2c", 0.25, 0.25, 0.6355], ["Sn", "2b", 0.75, 0.25, 0.5], ["Sn", "2c", 0.25, 0.25, 0.8729]], "relaxed_in": "r²SCAN", "starting_structure": "a calculated one from the Materials Project", "slab": {"atoms": 20, "thickness_A": 11.3, "surface_cell": {"a": 6.68, "b": 6.68, "gamma": 90.0}}}, "values": {"mean_surface_energy_J_per_m2": 0.84, "work_function_eV": [3.52, 4.71], "mean_tensile_surface_stress_averaged_over_directions_N_per_m": 0.4, "outer_atoms_move_out_from_slab_middle_A": [{"Au": -0.11}, {"Au": -0.74}]}, "ground_state": {"method": "r²SCAN", "program": "dft", "energy_above_hull_meV_per_atom": 0, "magnetic_order": "none"}, "notes_on_the_results": {"notes": ["The cut breaks 17.9 Sr–Sn (3.79 Å), 11.2 Au–Sn (2.68 to 2.81 Å) and 9.0 Sr–Au (3.63 Å) bonds per nm², for the two new faces together.", "Another cut of this face gives 0.87 J/m², as the mean of its two sides.", "Another cut of this face gives 0.85 J/m²."]}, "run_times": {"this_property": ["The learned potential PET-OMat, first guess at the structure, which DFT may not use (10 atoms): 9 s on 4 vCPUs (AMD EPYC).", "The learned potential PET-OMat, screening and relaxations of candidate slabs, 3 runs (at most 112 atoms): from 57 s (1 face) to 8.0 min (13 faces) on 16 vCPUs, summing to 10 min.", "r²SCAN relaxation in a fixed cell, 5 runs (cell with vacuum): from 22 s (10 atoms, 64 k-points, 4 steps) to 2.0 min (40 atoms, 18 k-points, 10 steps) on 16 vCPUs (AMD EPYC), summing to 4.8 min.", "r²SCAN single point, 6 runs: from 18 s (10 atoms, 840 k-points) to 80 s (40 atoms, 45 k-points, cell with vacuum) on 16 vCPUs (AMD EPYC), summing to 4.3 min.", "r²SCAN single point, 3 runs: from 30 s (10 atoms, 144 k-points, cell with vacuum) to 59 s (10 atoms, 864 k-points) on 4 vCPUs, summing to 2.2 min.", "Together these used 5.3 vCPU-hours.", "These runs were for 5 cuts of its faces together."]}}